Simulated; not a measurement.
{"formula": "C6H18N8O6S2", "space_group": "P-1", "property": "refractive index and optical absorption", "method": {"name": "r²SCAN+rVV10 by independent particles, moved to HSE06's gap, without excitons, local fields, phonons or spin–orbit coupling", "program": "dft", "known_error": "In our tests on three crystals of molecules or rare-gas atoms the refractive index was 6 to 9% too high, partly because their relaxed cells are denser than the measured ones."}, "notes": ["Local fields, which are strong in a molecule or a molecular ion, would lower the index most along its bonds, and can halve the birefringence, though they hardly changed a carbonate's.", "The onsets rest on HSE06's gap, which is too narrow in such crystals, and leave out excitons, which lower a real edge and so take back much of that error, or reverse it. In our two tests, that gap lay 0.3 and 0.4 eV above the measured edge of absorption.", "Coordinates of k are in the reciprocal axes of the conventional cell.", "The remaining notes are on the crystal's structure and ground state.", "In a crystal of molecules, the gap in r²SCAN+rVV10 was typically 35 to 45% narrower than by G₀W₀ in our tests."], "structure": {"cell": {"a": 6.879, "b": 7.111, "c": 7.816, "alpha": 112.18, "beta": 90.66, "gamma": 91.78}, "sites": [["C", "2i", 0.0625, 0.4475, 0.0519], ["C", "2i", 0.2081, 0.0979, 0.4413], ["C", "2i", 0.2826, 0.9162, 0.6508], ["H", "2i", 0.1036, 0.3794, 0.5843], ["H", "2i", 0.1155, 0.3095, 0.3436], ["H", "2i", 0.1981, 0.2016, 0.7251], ["H", "2i", 0.2391, 0.0741, 0.9234], ["H", "2i", 0.3243, 0.8258, 0.8614], ["H", "2i", 0.3473, 0.7286, 0.3917], ["H", "2i", 0.3868, 0.6383, 0.5733], ["H", "2i", 0.363, 0.5074, 0.8597], ["H", "2i", 0.426, 0.3991, 0.123], ["O", "2i", 0.0036, 0.4455, 0.2008], ["O", "2i", 0.2178, 0.3695, 0.9739], ["O", "2i", 0.4525, 0.5759, 0.8037], ["N", "2i", 0.1458, 0.2791, 0.4587], ["N", "2i", 0.2287, 0.0774, 0.6091], ["N", "2i", 0.271, 0.9383, 0.8256], ["N", "2i", 0.3413, 0.7449, 0.5266], ["S", "2i", 0.2544, 0.9176, 0.2351]], "relaxed_in": "r²SCAN+rVV10", "starting_structure": "a measured one from the Crystallography Open Database"}, "values": {"refractive_index_at_long_wavelengths": 1.74, "electronic_permittivity": 3.02, "refractive_index_at_589_nm": 1.77, "refractive_index_at_589_nm_by_polarisation": {"at 26° from a": 1.58, "at 26° from b": 1.8, "at 40° from c": 1.93}, "birefringence_at_long_wavelengths": 0.311, "birefringence_at_589_nm": 0.348, "abbe_number": 28, "onset_of_direct_absorption_at_1_per_μm_eV": 4.43, "onset_above_band_gap_eV": 0.19, "onset_of_direct_absorption_at_10_per_μm_eV": 4.55, "direct_absorption_at_589_nm_per_μm": 0, "efficiency_of_an_ideal_solar_cell_0.5_μm_thick_by_direct_absorption_percent": 0.0}, "ground_state": {"method": "r²SCAN+rVV10", "program": "dft", "energy_above_hull_meV_per_atom": 60, "magnetic_order": "none"}, "notes_on_the_results": {"notes": ["Every transition is moved up by 0.94 eV, which makes the least direct gap 4.25 eV, as in HSE06. That is also its band gap, to within 0.02 eV.", "The transition across r²SCAN+rVV10's least direct gap, at the zone-boundary point k = (0.5, 0, 0), is weak: its Kane energy 2|p|²/m is 0.06 eV, as a mean over polarisations. The first transition at that point whose mean Kane energy is 1 eV or more lies 1.06 eV higher.", "Some polarisation reaches 1 per μm at 4.30 eV, and at 4.59 eV all of them do, a spread of 0.29 eV. The first polarisation lies nearly perpendicular to the ab plane and the last at 32° from b, 63° apart.", "Up to 11 eV, the mean ε₂, smoothed by 0.1 eV, has peaks of 2.3 at 5.2 eV, 3.0 at 6.4 eV, 2.1 at 8.2 eV and 2.2 at 9.0 eV."]}, "run_times": {"this_property": ["HSE06 single point with band energies (40 atoms, 18 k-points, bands at 6 k-points): 18 s on 16 vCPUs (AMD EPYC).", "r²SCAN+rVV10 single point with independent-particle optics (40 atoms, 48 k-points, 156 bands, k·p interpolation between the k-points): 31 s on 16 vCPUs (AMD EPYC).", "r²SCAN+rVV10 single point with independent-particle optics (40 atoms, 48 k-points, 1 k-point for the optics, 55 empty bands): 18 s on 16 vCPUs (AMD EPYC).", "Together these used 18 vCPU-minutes."]}}